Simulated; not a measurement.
{"formula": "LaZnPO", "space_group": "P4/nmm", "property": "Seebeck coefficient against doping and temperature", "of": {"carriers": "electrons"}, "method": {"name": "Boltzmann equation at a constant relaxation time, on HSE06's bands with spin–orbit coupling, as our own script fitted them to its levels and r²SCAN's", "program": "The DFT code and BoltzTraP2 26.3.1", "known_error": "In our tests on 16 doped crystals with gaps under 1 eV in r²SCAN, it missed 66 measured coefficients by 20 μV/K in the median, and nine in ten by under 70. Our checks add no k-points between the lines that a note describes, so a value can occasionally be off by several times what they show, above all where many bands cross near an edge, as in a supercell."}, "notes": ["Each mass is that of one parabolic band with as many electrons and the same conductivity or Seebeck coefficient.", "The values without an axis are for grains of all orientations side by side.", "While one sign of carrier conducts, the coefficient depends on how the relaxation time changes with energy, and not on its length. The second set of values has scattering in proportion to the density of states, which in doped crystals missed measurements by more, nearly always falling short, and sometimes had the wrong sign.", "Doping only moves the Fermi level in the static crystal's bands, which is crude at 10²¹ per cm³. Phonon drag and polarons are left out, and whether the crystal can be so doped or so heated isn't calculated."], "caution": "Some of these results are doubtful; see the notes after them.", "structure": {"origin_choice": 2, "cell": {"a": 4.028, "c": 8.94}, "sites": [["La", "2c", 0.25, 0.25, 0.3608], ["Zn", "2a", 0.75, 0.25, 0], ["P", "2c", 0.25, 0.25, 0.8388], ["O", "2b", 0.75, 0.25, 0.5]], "relaxed_in": "r²SCAN", "starting_structure": "a calculated one from the Materials Project"}, "values": {"net_doping_per_cm3": [1e+18, 1e+19, 1e+20, 1e+21], "seebeck_coefficient_microvolt_per_K": {"300 K": [-350, -165, -48, null], "600 K": [-442, -249, -96, null], "900 K": [-501, -306, -139, null]}, "seebeck_coefficient_with_scattering_by_density_of_states_microvolt_per_K": {"300 K": [-303, -125, -15, null], "600 K": [-387, -195, -43, null], "900 K": [-437, -242, -74, null]}, "seebeck_coefficient_by_axis_microvolt_per_K": {"a": {"300 K": [-349, -165, -49, null], "600 K": [-442, -249, -98, null], "900 K": [-503, -308, -142, null]}, "c": {"300 K": [-353, -169, -38, null], "600 K": [-438, -244, -72, null], "900 K": [-482, -285, -102, null]}}, "conductivity_over_relaxation_time_1e18_per_ohm_m_s": {"300 K": [0.1, 1.0, 8.7, null], "600 K": [0.097, 0.96, 8.3, null], "900 K": [0.09, 0.89, 7.9, null]}, "conductivity_over_relaxation_time_by_axis_1e18_per_ohm_m_s": {"a": {"300 K": [0.14, 1.4, 12, null], "600 K": [0.13, 1.3, 11, null], "900 K": [0.12, 1.2, 11, null]}, "c": {"300 K": [0.028, 0.28, 2.4, null], "600 K": [0.026, 0.26, 2.1, null], "900 K": [0.023, 0.23, 1.8, null]}}, "undoped_seebeck_coefficient_microvolt_per_K": {"900 K": -295}, "undoped_seebeck_coefficient_with_scattering_by_density_of_states_microvolt_per_K": {"900 K": -755}, "undoped_seebeck_coefficient_by_axis_microvolt_per_K": {"a": {"900 K": -278}, "c": {"900 K": -513}}, "undoped_conductivity_over_relaxation_time_1e18_per_ohm_m_s": {"900 K": 0.0012}, "undoped_conductivity_over_relaxation_time_by_axis_1e18_per_ohm_m_s": {"a": {"900 K": 0.0017}, "c": {"900 K": 0.00027}}, "undoped_carriers_of_each_sign_per_cm3": {"900 K": 9400000000000000.0}, "fermi_level_above_the_conduction_band_bottom_eV": {"300 K": [-0.04, 0.04, 0.22, null], "600 K": [-0.14, -0.01, 0.2, null], "900 K": [-0.26, -0.07, 0.17, null]}, "conductivity_mass_in_electron_masses": {"300 K": [0.27, 0.27, 0.33, null], "600 K": [0.29, 0.29, 0.34, null], "900 K": [0.31, 0.32, 0.36, null]}, "seebeck_mass_in_electron_masses": {"300 K": [0.33, 0.33, 0.35, null], "600 K": [0.33, 0.34, 0.37, null], "900 K": [0.35, 0.36, 0.39, null]}, "highest_power_factor_over_relaxation_time_1e10_W_per_m_K2_s": {"300 K": 2.9, "600 K": 7.8, "900 K": 19}, "doping_at_that_power_factor_per_cm3": {"300 K": 2e+19, "600 K": 5e+19, "900 K": 5e+20}, "seebeck_coefficient_at_that_power_factor_microvolt_per_K": {"300 K": -136, "600 K": -130, "900 K": -76}, "with_a_coefficient_of_at_least_100_microvolt_per_K": {"highest_power_factor_over_relaxation_time_1e10_W_per_m_K2_s": {"900 K": 16}, "doping_at_that_power_factor_per_cm3": {"900 K": 2e+20}, "seebeck_coefficient_at_that_power_factor_microvolt_per_K": {"900 K": -101}}, "gap_of_these_bands_eV": 1.4}, "ground_state": {"method": "r²SCAN", "program": "dft", "energy_above_hull_meV_per_atom": 0, "magnetic_order": "none"}, "notes_on_the_results": {"notes": ["The bands are r²SCAN's, corrected by a fit to HSE06's own levels at 42 k-points. Near the edges the fit misses a point that is left out of it by about 3 meV, on average.", "The bands have a gap of 1.40 eV, against a gap of 0.88 eV in r²SCAN with spin–orbit coupling. HSE06 places f bands only roughly, so these results would be unreliable if the narrow f bands of La lay near a band edge, which this calculation doesn't tell.", "Within 0.3 eV of their bottom, the conduction bands have minima at Γ (one valley).", "The sums count the calculated bands' states within 1.2 eV of the band edges, with BoltzTraP2's limit on the Fermi function's argument (fd._FD_XMAX) set to 60. For the second set, our script finds the mean squared velocity at each energy in bins of 0.005 meV, on up to eight randomly shifted k-meshes.", "BoltzTraP2 interpolated the bands from 337 k-points that symmetry leaves distinct, and misses further points near the edges by about 1 meV. The crystal's lattice planes lie up to 8.9 Å apart, so each k-point near a band edge was put on a line of 12 across the zone, at right angles to those planes. As a check, the sums were repeated with lines of half as many, and with a Fourier series that is smoother from one line to the next, each time with other random shifts. That changes the given tables of Seebeck coefficients and conductivities by 1% or less, with a coefficient's size taken as at least 86 μV/K and at most 500.", "The undoped values hang on the gap, and the coefficient above all on the assumption that electrons and holes have the same relaxation time. At 900 K they hold only for a perfect crystal, since a real one's defects can outnumber so few carriers. At 300 and 600 K so few carriers cross the gap that they aren't given.", "A null Seebeck coefficient at one doping is where the Fermi level would lie over 0.5 eV beyond the gap, which wasn't calculated.", "The highest power factor is sought among the dopings of 10¹⁷ to 10²¹ per cm³ that give the coefficient the carriers' own sign, and leave the Fermi level within 0.5 eV of the gap. At 900 K it is still rising at one of those limits. At 900 K its coefficient is under 100 μV/K in size, so the carriers' own conduction of heat would leave a poor thermoelectric.", "The remaining notes are on the crystal's structure and ground state.", "At its size, the gap in r²SCAN is typically 20 to 40% too narrow, by our tests, and can be under half the real one."]}, "run_times": {"this_property": ["r²SCAN+SOC single point with band energies, 4 runs (8 atoms, 128 k-points): from 11 s (bands at 40 k-points) to 49 s (bands at 182 k-points) on 16 vCPUs, summing to 92 s.", "r²SCAN+SOC single point with band energies, 2 runs (8 atoms, 128 k-points): 15 s (bands at 6 k-points) and 17 s (bands at 12 k-points) on 4 vCPUs (AMD EPYC).", "Gaussian-process model of a hybrid's correction to the bands, 3 runs: 1 s each on 4 vCPUs (Intel Xeon), summing to 3 s.", "HSE06+SOC single point with band energies, 2 runs (8 atoms, 75 k-points, light settings): 76 s (bands at 12 k-points) and 88 s (bands at 18 k-points) on 16 vCPUs (AMD EPYC).", "BoltzTraP2, band interpolation and Boltzmann transport, 3 runs (8 atoms, 6 bands): from 12 s to 17 s (both of those: 337 irreducible k-points) on 4 vCPUs (Intel Xeon), summing to 45 s.", "BoltzTraP2, band interpolation and search for valleys (8 atoms, 6 bands, 161 irreducible k-points): 7 s on 4 vCPUs (Intel Xeon).", "Together these used 74 vCPU-minutes."]}}